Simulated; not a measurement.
{"formula": "Pd4AuAs", "space_group": "C2/m", "property": "optical response and colour of a metal", "method": {"name": "r²SCAN", "program": "dft", "known_error": "In our tests on 21 metals, its reflectance near 633 nm missed the measured one by 4 percentage points in the median, but by 19 to 28 in copper, TiN and AuAl₂, and in an earlier test by 38 in VN."}, "notes": ["The spectrum is that of independent particles, without local fields or spin–orbit coupling. The free electrons' damping isn't calculated, but taken as 0.1 eV. The transitions between bands are smeared by 0.1 eV, and their lifetimes, which would smooth peaks and dips, are left out.", "A reflectance is a flat surface's at normal incidence, and the colour is that of its mirror reflection in daylight. They and ε are means over polarisations. The film is free-standing and has that mean ε, and the sunlight is AM1.5G. The sphere is far smaller than the wavelength, and a value for a range is a mean over photon energy.", "The lowest plasmon is taken as the first energy at which ε₁ rises through zero with an ε₂ under 2, or under 5 if that zero is sharp."], "structure": {"cell": {"a": 5.712, "b": 7.745, "c": 8.66, "beta": 100.84}, "sites": [["Pd", "4g", 0, 0.1841, 0], ["Pd", "4i", 0.2536, 0, 0.5099], ["Pd", "8j", 0.0461, 0.2466, 0.675], ["Au", "4i", 0.3513, 0, 0.8512], ["As", "4i", 0.1958, 0, 0.226]], "relaxed_in": "r²SCAN", "starting_structure": "a calculated one, made by putting other elements into a structure from the Materials Project or the Crystallography Open Database and relaxing it with the learned potential PET-OMat"}, "values": {"unscreened_plasma_energy_of_free_electrons_eV": 3.71, "least_unscreened_plasma_energy_over_polarisations_eV": 3.0, "polarisation_of_plasmon_and_onset": "in the direction in which the crystal conducts best", "lowest_plasmon_eV": null, "interband_onset_eV": null, "reflectance_percent": {"450 nm": 53, "550 nm": 58, "633 nm": 60, "650 nm": 60}, "permittivity_at_633_nm": {"ε1": -5.4, "ε2": 21}, "interband_ε2": {"0.5 eV": 75, "0.75 eV": 62, "1 eV": 47, "1.25 eV": 37, "1.5 eV": 30, "2 eV": 20, "3 eV": 11, "5 eV": 6.6}, "plasmonic_quality_−ε1/ε2_at_633_nm": 0.26, "colour_CIELAB": {"L*": 81, "a*": 0, "b*": 5, "C*": 5}, "sunlight_absorbed_by_an_opaque_piece_percent": 37, "daylight_through_a_10_nm_film_percent": 24, "width_of_hyperbolic_range_eV": 0.0, "absorption_of_a_small_sphere_in_water_um2_per_um3": {"400 to 700 nm": 18, "700 to 1350 nm": 4.3}, "mean_interband_ε2_from_800_to_2500_nm": 49}, "ground_state": {"method": "r²SCAN", "program": "dft", "energy_above_hull_meV_per_atom": 39, "magnetic_order": "none"}, "notes_on_the_results": {"notes": ["The free electrons' plasma energy is 3.71 eV (4.4 along b, 3.7 perpendicular to the bc plane and 3.0 along c). The plasmon is given for light polarised in the direction in which the crystal conducts best. That polarisation's ε₁ first rises through zero at 6.00 eV, but with an ε₂ of 4.7 that is too damped to count as a plasmon. With such a loss a zero counts only if its width is under a fifth of its energy, and this one's width is 3.77 eV. That polarisation has no plasmon up to 24 eV.", "For light polarised in the direction in which the crystal conducts best, the ε₂ of the transitions between bands is already over 1 at 0.3 eV, the lowest energy that is looked at, so no onset is given.", "At 633 nm, depending on the polarisation, the reflectance runs from 59 to 62%, a contrast of 4 points by the unrounded values.", "The absorption of a small sphere of it in water has no strong, clear peak between 0.5 and 5 eV, but rises to 75 μm² per μm³ by 5 eV. The sphere's plasmon needs ε₁ near −3.5 and a small ε₂.", "From 3.20 eV to 4.42 eV, ε₁ is negative for one polarisation and positive for another, and that is the widest of several such stretches. But to count as hyperbolic it has to be larger in size than ε₂ in both, and no such range is 0.05 eV wide. Within that stretch it comes nearest at 3.72 eV, where ε is −2.9 + 10i nearly perpendicular to the ab plane and 0.64 + 9.4i at 4° from a."]}, "run_times": {"this_property": ["r²SCAN single point with independent-particle optics (12 atoms, 336 k-points, 205 bands, k·p interpolation between the k-points): 2.4 min on 16 vCPUs (Intel Xeon)."]}}